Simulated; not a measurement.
{"formula": "Pd3CuGa2", "space_group": "Ibam", "property": "orbital make-up of the electronic states", "method": {"name": "r²SCAN, with Löwdin's projections of the states", "program": "our DFT code", "known_error": "In our tests on 61 crystals, our DFT code and VASP agreed within 0.05 eV on a centre and 1 point on a share nine times in ten, but another choice of orbitals often changes a share by 10 to 60% of itself, and typically moves a centre by 0.1 eV, or by 0.3 for an early metal's d and 0.7 for a metal's p."}, "notes": ["Our DFT code projects the states on free atoms' orbitals, made orthogonal by Löwdin's method, and our own script averages over energy, so counts and shares are approximate.", "A shell's centre is the mean energy of the middle 80% of its filled states, over all its element's atoms, and its marks are the means around their 10% and 90% points. Its count includes its share of the bonds, so a formally empty shell has one too.", "Energies are from the Fermi level, and states are counted down to −12 eV, or −17 for Ga 4s and Ga 4p. A shell may have gaps between its marks, so its centre is a mean and needn't be a level. Weight in a distant band can pull a mark far out, and the centre too.", "Densities of states are of both spins, and are converged to about 5%, except beside narrow peaks and in dips. Those at the Fermi level are averaged over about 0.1 eV, so beside a steep edge they take in its tail.", "The rest of the states lies in shells that aren't named, such as most elements' outer s, or in no orbital, as between the atoms. Most metals' empty p shells aren't projected on, so their neighbours' counts and shares take in part of that weight."], "values": {"filled_shells": {"Pd 4d": {"electrons_per_atom": 9.3, "centre_eV": -3.08, "lower_mark_eV": -5.0, "upper_mark_eV": -1.5}, "Cu 3d": {"electrons_per_atom": 9.7, "centre_eV": -2.84, "lower_mark_eV": -4.2, "upper_mark_eV": -1.7}, "Ga 4s": {"electrons_per_atom": 1.2, "centre_eV": -6.85, "lower_mark_eV": -8.8, "upper_mark_eV": -1.3}, "Ga 4p": {"electrons_per_atom": 2.1, "centre_eV": -3.59, "lower_mark_eV": -6.3, "upper_mark_eV": -0.7}}, "states_at_the_fermi_level_per_eV_per_atom": 0.27, "mean_states_per_eV_per_atom_in_ranges_from_the_fermi_level": {"−1.5 to 0 eV": 0.5, "−0.3 to 0 eV": 0.29, "0 to 0.3 eV": 0.23, "0 to 1.5 eV": 0.19}, "shares_at_the_fermi_level_percent": {"Ga 4p": 38, "Pd 4d": 32, "Ga 4s": 12, "Cu 3d": 6, "the rest": 12}, "states_at_the_fermi_level_per_eV_per_atom_of_its_element": {"Pd 4d": 0.17, "Cu 3d": 0.095, "Ga 4s": 0.097, "Ga 4p": 0.31}}, "structure": {"cell": {"a": 5.117, "b": 13.157, "c": 5.198}, "sites": [["Pd", "4a", 0, 0, 0.25], ["Pd", "8j", 0.2233, 0.3229, 0], ["Cu", "4b", 0.5, 0, 0.25], ["Ga", "8j", 0.2358, 0.1349, 0]], "relaxed_in": "r²SCAN", "starting_structure": "a calculated one from the Alexandria database"}, "ground_state": {"method": "r²SCAN", "program": "our DFT code", "energy_above_hull_meV_per_atom": 49, "magnetic_order": "none"}, "notes_on_the_results": {"notes": ["Within 1.5 eV of the Fermi level the density of states, per eV and atom and averaged over about 0.1 eV, is highest (1.05) at the lower end of that range. Within 1.5 eV of the Fermi level it is lowest (0.072) at +0.95 eV."]}, "run_times": {"this_property": ["Our DFT code, r²SCAN single point with density of states (12 atoms, 8×8×8 k-mesh, 14×14×14 k-mesh for the density of states): 45 s on 16 vCPUs (AMD EPYC)."]}}